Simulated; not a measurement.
{"formula": "Ca(N3)2", "space_group": "Fddd", "property": "a calculation that gave no result", "of": {"calculation": "a search for hops corrected by DFT", "settings": {"ion": "Ca", "by": "interstitial", "directions": 1}}, "method": {"name": "a search for hops corrected by DFT, for the crystal as relaxed in r²SCAN", "program": "UPET 0.3.1, and the DFT code"}, "notes": ["The remaining notes are on the crystal's structure and ground state.", "r²SCAN makes azides too stable beside N₂. So an azide can seem stable though the real one would release energy by giving off N₂.", "The gap in r²SCAN is typically 20 to 30% too narrow, by our tests."], "caution": "The crystal's structure or ground state is in some doubt; see the notes after the results.", "structure": {"origin_choice": 2, "cell": {"a": 5.909, "b": 11.049, "c": 11.28}, "sites": [["Ca", "8a", 0.125, 0.125, 0.125], ["N", "16g", 0.125, 0.125, 0.4994], ["N", "32h", 0.0261, 0.3065, 0.9986]], "relaxed_in": "r²SCAN", "starting_structure": "a calculated one from the Materials Project"}, "ground_state": {"method": "r²SCAN", "program": "dft", "energy_above_hull_meV_per_atom": 86, "magnetic_order": "none"}, "notes_on_the_results": {"notes": ["No barrier is given for interstitial Ca, since one candidate hop's saddle wasn't reached or wasn't sought, and the learned potential's rough energy halfway along it, 0.26 eV in this supercell, leaves open that this hop gives a lower path, once 0.05 eV is allowed for that energy's error. The search ran in the learned potential PET-MAD, in a supercell of 56 atoms that repeats every 9.9 Å, with the crystal's lattice held. The interstitial is made by adding Ca²⁺, against a uniform background charge. As the potential relaxes it, without DFT, the interstitial is at (0.10, 0.11, 0.35), with 7 N at 2.30 to 2.52 Å, 2 more N at 2.89 to 3.05 Å and 3 Ca at 3.11 to 3.44 Å. Energies are counted from the interstitial's lowest form, and the potential's values, with the same correction for the cell's size, are in brackets. Those values, all of the potential's other figures below and the lengths of the hops come from structures that the potential relaxed and DFT didn't. The hop calculated in r²SCAN is one of 3.02 Å, with its saddle at 0.53 eV (0.66). The potential's own energies, on structures that it relaxed and DFT didn't, give 0.66 eV. Taken as they stand, DFT's give a path along a at 0.53 eV, which includes −0.14 eV for the cell's size, from structures that the potential relaxed and DFT didn't. That figure is at best an upper limit, and doesn't count as a value. In the supercell the potential has 0.80 eV for the saddle that limits its own easiest path, and on the same structures, with no atom moved, a second potential, PET-OMat, has 0.77 eV.", "The remaining notes are on the crystal's structure and ground state.", "Learned potentials relaxed some other structures of this formula and put them higher, and DFT didn't calculate them, so one may still be lower."]}, "run_times": {"this_calculation": ["The learned potential PET-MAD, relaxations and nudged elastic bands for an interstitial's hops, then single points of the smaller cell in PET-OMat (57 atoms, at least 13 paths, minima and saddles relaxed again with 225 atoms): 4.5 h on 16 vCPUs (AMD EPYC).", "The learned potential PET-MAD, finite-difference Hessian to precondition DFT's steps, 2 runs (57 atoms): 55 s each on 4 vCPUs (AMD EPYC).", "r²SCAN single point, 5 runs (57 atoms, 1 k-point, charged cell): 9 to 16 s each on 4 vCPUs (AMD EPYC), summing to 60 s.", "Together these used 71 vCPU-hours."]}}